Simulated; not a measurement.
{"formula": "Cs2PbCdF6", "space_group": "Fm-3m", "property": "orbital make-up of the electronic states", "method": {"name": "r²SCAN, with Löwdin's projections of the states", "program": "our DFT code", "known_error": "In our tests on 61 crystals, our DFT code and VASP agreed within 0.05 eV on a centre and 1 point on a share nine times in ten, but another choice of orbitals often changes a share by 10 to 60% of itself, and typically moves a centre by 0.1 eV, or by 0.3 for an early metal's d and 0.7 for a metal's p."}, "notes": ["Our DFT code projects the states on free atoms' orbitals, made orthogonal by Löwdin's method, and our own script averages over energy, so counts and shares are approximate.", "A shell's centre is the mean energy of the middle 80% of its filled states, over all its element's atoms, and its marks are the means around their 10% and 90% points. Its count includes its share of the bonds, so a formally empty shell has one too.", "What a shell has below the lowest energy that is counted, as in the 2s bands of N, O and F, is left out, so its count can be short.", "In our tests against measurement (in arXiv:1505.05245 and arXiv:2007.11150), r²SCAN put the d states of Zn and Cd 1.6 to 3.2 eV too high.", "Energies are from the valence-band top, and states are counted down to −12 eV, or −17 for Cs 5p, Pb 6s and Cd 4d. A shell may have gaps between its marks, so its centre is a mean and needn't be a level. Weight in a distant band can pull a mark far out, and the centre too.", "The shares of the highest filled and the lowest empty state are means over any states that are degenerate with them. Those within 0.3 eV can differ, since a flatter band nearby can outweigh that state.", "The empty d shell of Cs isn't projected on, so the other atoms' shares take in part of that weight.", "These states are calculated without spin–orbit coupling, which would split Cs 5p and Pb 6p.", "The remaining notes are on the crystal's structure and ground state.", "Without spin–orbit coupling, the gap in r²SCAN of a halide of Tl or Pb is typically about 10% too narrow.", "With spin–orbit coupling a gap in r²SCAN is usually too narrow, so it needn't be nearer the real one than the gap without."], "caution": "Some of these results are doubtful; see the notes after them.", "values": {"filled_shells": {"Cs 5p": {"electrons_per_atom": 5.9, "centre_eV": -6.74, "lower_mark_eV": -7.0, "upper_mark_eV": -5.9}, "Pb 6s": {"electrons_per_atom": 1.8, "centre_eV": -4.91, "lower_mark_eV": -7.5, "upper_mark_eV": -0.3}, "Pb 6p": {"electrons_per_atom": 0.7, "centre_eV": -4.02, "lower_mark_eV": -6.8, "upper_mark_eV": -2.5}, "Cd 4d": {"electrons_per_atom": 9.9, "centre_eV": -6.13, "lower_mark_eV": -6.8, "upper_mark_eV": -3.8}, "F 2p": {"electrons_per_atom": 5.7, "centre_eV": -2.87, "lower_mark_eV": -4.9, "upper_mark_eV": -2.2}}, "shares_within_0.3_eV_of_the_valence_band_top_percent": {"F 2p": 63, "Pb 6s": 28, "Cd 4d": 7, "the rest": 2}, "shares_within_0.3_eV_of_the_conduction_band_bottom_percent": {"Pb 6p": 39, "F 2p": 7, "Pb 6s": 1, "the rest": 53}, "shares_of_the_highest_filled_state_percent": {"F 2p": 63, "Pb 6s": 28, "Cd 4d": 8, "the rest": 2}, "shares_of_the_lowest_empty_state_percent": {"Pb 6p": 38, "F 2p": 4, "the rest": 58}}, "structure": {"cell": {"a": 9.299}, "sites": [["Cs", "8c", 0.25, 0.25, 0.25], ["Pb", "4a", 0, 0, 0], ["Cd", "4b", 0.5, 0.5, 0.5], ["F", "24e", 0.2604, 0, 0]], "relaxed_in": "r²SCAN", "starting_structure": "a calculated one from the Alexandria database"}, "ground_state": {"method": "r²SCAN", "program": "our DFT code", "energy_above_hull_meV_per_atom": 1, "magnetic_order": "none"}, "notes_on_the_results": {"notes": ["The highest energy at which Cs 5p holds most of the states is −6.62 eV, with no empty range between that and the next filled states.", "The rest of the states lies in shells that aren't named, such as most elements' outer s, or in no orbital, as between the atoms. At the conduction-band bottom it is so large that the named shells are a poor description. Most metals' empty p shells aren't projected on, so their neighbours' counts and shares take in part of that weight."]}, "run_times": {"this_property": ["Our DFT code, r²SCAN single point with density of states (10 atoms, 5×5×5 k-mesh, 11×11×11 k-mesh for the density of states): 7 s on 16 vCPUs (Intel Xeon)."]}}